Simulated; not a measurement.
{"formula": "CoB4O7", "space_group": "Cmcm", "property": "electric field gradients and quadrupole couplings", "method": {"name": "r²SCAN+U (U = 2.3 eV on Co)", "program": "dft", "known_error": "In our tests on 74 crystals, none a known magnet or with a U, 83 quadrupole couplings lay typically 10% from the measured ones, but small ones can be far off, and in four salts with nearly degenerate d orbitals Fe's Mössbauer splittings were mostly 1.6 to 3 times too large."}, "notes": ["The gradients are for atoms at rest. Vzz is the tensor's principal value of largest size. A coupling is the size of eQVzz/h, for the isotope's tabulated quadrupole moment Q (Stone, IAEA, INDC(NDS)-0833, 2021). A site's number counts its element's sites in the structure's order.", "The gradients are those of the magnetic state, whose order, uneven filling of the orbitals or slight distortion can give a site a gradient or an asymmetry that the structure's symmetry forbids. Where it makes a site's atoms differ, the largest is given. An NQR line leaves out the hyperfine field of that order, which would split it.", "The remaining notes are on the crystal's structure and ground state.", "A real form can lie above another if it is made at high pressure or temperature. DFT can also misrank two forms, as r²SCAN puts rutile above anatase, and hcp Co above bcc.", "In our tests on oxides, the gap in r²SCAN with a U missed measured ones by 0.5 eV on average, and was about as often too wide as too narrow.", "r²SCAN+U can choose the wrong magnetic order, or give one to a crystal that really has none."], "caution": "Some of these results are doubtful; see the notes after them.", "values": {"sites": {"Co": {"Vzz_1e21_V_per_m2": 7.52, "asymmetry": 0.37, "isotope": "59Co", "quadrupole_coupling_size_MHz": 76.4, "highest_NQR_line_MHz": 16.1}, "B1": {"Vzz_1e21_V_per_m2": -0.83, "asymmetry": 0.31, "Vzz_axis": "at 34° to its shortest bond (to O)", "isotope": "11B", "quadrupole_coupling_size_MHz": 0.818, "highest_NQR_line_MHz": 0.416}, "B2": {"Vzz_1e21_V_per_m2": 0.64, "asymmetry": 0.03, "Vzz_axis": "towards a neighbouring O", "isotope": "11B", "quadrupole_coupling_size_MHz": 0.633, "highest_NQR_line_MHz": 0.316}, "O1": {"Vzz_1e21_V_per_m2": -9.58, "asymmetry": 0.81, "isotope": "17O", "quadrupole_coupling_size_MHz": 5.93, "highest_NQR_line_MHz": 1.62}, "O2": {"Vzz_1e21_V_per_m2": -13.5, "asymmetry": 0.13, "isotope": "17O", "quadrupole_coupling_size_MHz": 8.35, "highest_NQR_line_MHz": 2.5}, "O3": {"Vzz_1e21_V_per_m2": -10.2, "asymmetry": 0.83, "isotope": "17O", "quadrupole_coupling_size_MHz": 6.31, "highest_NQR_line_MHz": 1.72}}}, "structure": {"cell": {"a": 10.859, "b": 6.474, "c": 5.174}, "sites": [["Co", "4c", 0, 0.2421, 0.25], ["B", "8e", 0.2966, 0, 0], ["B", "8g", 0.1172, 0.808, 0.25], ["O", "4c", 0, 0.9208, 0.25], ["O", "8g", 0.22, 0.9756, 0.25], ["O", "16h", 0.1287, 0.3172, 0.5225]], "relaxed_in": "r²SCAN+U (U = 2.3 eV on Co)", "starting_structure": "a calculated one from the Materials Project"}, "ground_state": {"method": "r²SCAN+U", "program": "dft", "energy_above_hull_meV_per_atom": 24, "magnetic_order": "antiferromagnetic"}, "notes_on_the_results": {"notes": ["By Löwdin's projections, B1's p orbital along the axis of Vzz holds 0.60 electrons, and the two across it 0.57 each on average; B2's p orbital along the axis of Vzz holds 0.57 electrons, and the two across it 0.59 each on average. These counts move charge from anions to cations, so they compare only between sites with like neighbours, and to about 0.03 electron. In our tests an imbalance of under 0.2 electron followed the gradient poorly.", "Where the asymmetry is near 1, Vzz's sign and axis say little.", "The remaining notes are on the crystal's structure and ground state.", "The crystal lies 24 meV per atom above another structure of this formula, one from the Materials Project in space group Pbca.", "The electrons with a U may settle in several states, and this is the lowest that a search found in this cell."]}, "run_times": {"this_property": ["r²SCAN+U single point with electric field gradients (48 atoms, 128 k-points, spin-polarised): 71 s on 16 vCPUs (Intel Xeon).", "r²SCAN+U single point (48 atoms, 128 k-points, spin-polarised): 64 s on 16 vCPUs (AMD EPYC).", "Together these used 36 vCPU-minutes."]}}